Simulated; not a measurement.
{"formula": "CaFeF5", "space_group": "P2_1/c", "property": "magnetic ground state among collinear orders", "method": {"name": "r²SCAN+U (U = 2.5 eV on Fe)", "program": "dft", "known_error": "On oxides and halides with a U in our tests, it told rightly whether a magnet has a net moment or is an antiferromagnet in 158 of 184, missed measured ordered moments by 0.3 μB on average, and gave an order to 10 of 11 that really have none. Its competing phases and elements may have used one too. Put on one zero, their energies agreed within 0.13 meV per atom in nine of ten, but about one magnetic run in fifty ended in another state."}, "notes": ["The moments are spins alone, and a site's is that within a sphere whose radius is about 0.4 of its atom's shortest bond.", "A label such as F1 counts that element's sites, in the structure's order.", "In our tests on five chlorides and bromides, the gap in r²SCAN with a U was up to 1.5 eV too narrow. We have tested no fluoride, whose gap may be several eV too narrow."], "caution": "Some of these results are doubtful; see the notes after them.", "values": {"magnetic_order": "antiferromagnetic", "kind_of_order_is_decided_in_this_method": true, "net_moment_μB_per_formula_unit": 0.0, "site_moments_μB": {"Fe": [4.03, -4.03], "F1": [0.07, -0.07], "F2": [0.08, -0.08], "F3": [0.12, -0.12], "F5": [0.11, -0.11]}, "list_of_orders": [{"order": "the ground state's order (spins opposed in all of the Fe–Fe pairs at 3.80 Å, all at 5.45 Å, none at 5.49 Å and half at 5.51 Å)", "energy_meV_per_magnetic_atom": -35}, {"order": "spins opposed in all of the Fe–Fe pairs at 3.80 Å, none at 5.45 Å, all at 5.49 Å and half at 5.51 Å", "energy_meV_per_magnetic_atom": -35}, {"order": "spins opposed in all of the Fe–Fe pairs at 3.80 Å, all at 5.45 Å, all at 5.49 Å and none at 5.51 Å", "energy_meV_per_magnetic_atom": -35}, {"order": "spins opposed in all of the Fe–Fe pairs at 3.80 Å, none at 5.45 Å, none at 5.49 Å and all at 5.51 Å", "energy_meV_per_magnetic_atom": -35}, {"order": "parallel spins", "energy_meV_per_magnetic_atom": 0}]}, "structure": {"cell": {"a": 5.494, "b": 10.118, "c": 7.601, "beta": 109.79}, "sites": [["Ca", "4e", 0.0308, 0.02, 0.2549], ["Fe", "4e", 0.3934, 0.2457, 0.6], ["F", "4e", 0.104, 0.1196, 0.5551], ["F", "4e", 0.1434, 0.1117, 0.0037], ["F", "4e", 0.3254, 0.64, 0.3615], ["F", "4e", 0.3467, 0.2023, 0.3371], ["F", "4e", 0.3867, 0.6004, 0.8089]], "relaxed_in": "r²SCAN+U (U = 2.5 eV on Fe)", "starting_structure": "a measured one from the Crystallography Open Database"}, "ground_state": {"method": "r²SCAN+U", "program": "dft", "energy_above_hull_meV_per_atom": 15}, "notes_on_the_results": {"notes": ["By their coarse meshes of k-points, the list's energies can be several meV off.", "Spins are opposed in all of the Fe–Fe pairs at 3.80 Å and in all at 5.44 Å. The spins form alternating (1 0 −1) layers, 2.5 Å apart. The pairs that F bridges at over 140° are Fe–F–Fe at 3.80 Å (148°), all opposed.", "This is the lowest state found from 14 collinear starts. The list's distances and energies, per Fe, are from rougher runs with fewer k-points, on the structure relaxed from parallel spins. With the two compared states relaxed and with the full k-points, this state lies 36 meV per Fe below parallel spins. The list leaves out further states, from −17.8 up."]}}